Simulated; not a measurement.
{"formula": "Ca2Pd4Ga3Al", "space_group": "P-4m2", "property": "optical response and colour of a metal", "method": {"name": "r²SCAN", "program": "dft", "known_error": "In our tests on 21 metals, its reflectance near 633 nm missed the measured one by 4 percentage points in the median, but by 19 to 28 in copper, TiN and AuAl₂, and in an earlier test by 38 in VN."}, "notes": ["The spectrum is that of independent particles, without local fields or spin–orbit coupling. The free electrons' damping isn't calculated, but taken as 0.1 eV. The transitions between bands are smeared by 0.1 eV, and their lifetimes, which would smooth peaks and dips, are left out.", "A reflectance is a flat surface's at normal incidence, and the colour is that of its mirror reflection in daylight. They and ε are means over polarisations. The film is free-standing and has that mean ε, and the sunlight is AM1.5G. The sphere is far smaller than the wavelength, and a value for a range is a mean over photon energy.", "The lowest plasmon is taken as the first energy at which ε₁ rises through zero with an ε₂ under 2, or under 5 if that zero is sharp. The strongest peak of energy loss can lie far higher. Over 8 eV ε₁ often grazes zero, so the plasmon can be many eV wide, and another zero could have counted. Its energy hasn't been tested against measurement."], "structure": {"cell": {"a": 4.137, "c": 10.881}, "sites": [["Ca", "2g", 0, 0.5, 0.2508], ["Pd", "1a", 0, 0, 0], ["Pd", "1b", 0.5, 0.5, 0], ["Pd", "2g", 0, 0.5, 0.6365], ["Ga", "1c", 0.5, 0.5, 0.5], ["Ga", "2g", 0, 0.5, 0.8683], ["Al", "1d", 0, 0, 0.5]], "relaxed_in": "r²SCAN", "starting_structure": "a calculated one from the Alexandria database"}, "values": {"unscreened_plasma_energy_of_free_electrons_eV": 4.73, "least_unscreened_plasma_energy_over_polarisations_eV": 4.24, "polarisation_of_plasmon_and_onset": "across c", "lowest_plasmon_eV": 11.22, "interband_onset_eV": null, "reflectance_percent": {"450 nm": 59, "550 nm": 74, "633 nm": 76, "650 nm": 76}, "permittivity_at_633_nm": {"ε1": -16, "ε2": 12}, "interband_ε2": {"0.5 eV": 109, "0.75 eV": 57, "1 eV": 39, "1.25 eV": 27, "1.5 eV": 23, "2 eV": 10, "3 eV": 5.2, "5 eV": 5.8}, "plasmonic_quality_−ε1/ε2_at_633_nm": 1.4, "colour_CIELAB": {"L*": 89, "a*": -2, "b*": 12, "C*": 12}, "sunlight_absorbed_by_an_opaque_piece_percent": 27, "daylight_through_a_10_nm_film_percent": 39, "width_of_hyperbolic_range_eV": 0.0, "absorption_of_a_small_sphere_in_water_um2_per_um3": {"400 to 700 nm": 33, "700 to 1350 nm": 3.7}, "mean_interband_ε2_from_800_to_2500_nm": 45}, "ground_state": {"method": "r²SCAN", "program": "dft", "energy_above_hull_meV_per_atom": 25, "magnetic_order": "none"}, "notes_on_the_results": {"notes": ["The free electrons' plasma energy is 4.73 eV (5.0 across c and 4.2 along c). The plasmon is given for light polarised across c, where the crystal conducts best. That polarisation's ε₁ first rises through zero at 6.16 eV, but with an ε₂ of 3.5 that is too damped to count as a plasmon. With such a loss a zero counts only if its width is under a fifth of its energy, and this one's width is 5.78 eV. The lowest zero that is sharp, or has little loss, is the plasmon at 11.22 eV.", "For light polarised across c, the ε₂ of the transitions between bands is already over 1 at 0.3 eV, the lowest energy that is looked at, so no onset is given. A clear window, in which it stays under 1 just above the plasmon, is looked for only where the plasmon lies under 5 eV.", "At 633 nm, depending on the polarisation, it reflects 74% across c and 82% along c, a contrast of 9 points by the unrounded values.", "Between 0.5 and 5 eV, a small sphere of it in water absorbs with its most prominent peak at 2.88 eV, where its cross-section for each volume is 68 μm² per μm³ and ε is −3.3 + 2.9i for the polarisation that absorbs most. The sphere's plasmon needs ε₁ near −3.5 and a small ε₂.", "From 3.21 eV to 4.77 eV, ε₁ is negative for one polarisation and positive for another, and that is the widest of several such stretches. But to count as hyperbolic it has to be larger in size than ε₂ in both, and no such range is 0.05 eV wide. Within that stretch it comes nearest at 3.44 eV, where ε is −2.1 + 5.8i across c and 1.6 + 5.0i along c."]}, "run_times": {"this_property": ["r²SCAN single point with independent-particle optics (10 atoms, 324 k-points, 162-point k-mesh for the optics, 156 bands, k·p interpolation between the k-points): 2.3 min on 4 vCPUs (AMD EPYC)."]}}